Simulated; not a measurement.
{"formula": "C14H6BiClN2O4", "space_group": "P-1", "property": "band gap under pressure", "method": {"name": "r²SCAN+rVV10, from cells of slightly less and more volume with the shape and atoms relaxed, at 0 K", "program": "dft", "known_error": "In our tests of r²SCAN on nine mostly stiff crystals without moments, the gap's dE/d ln V was on average 1.0 eV from the measured one and its dE/dP 7 meV per GPa, though a soft crystal's error per GPa can be many times that."}, "notes": ["Its molecules, chains or layers are only weakly bound to one another, so the modulus, and any slope per GPa, is rough.", "The slopes leave out spin–orbit coupling, which can change them.", "The remaining notes are on the crystal's structure and ground state.", "The gap in r²SCAN+rVV10 is typically 20 to 30% too narrow, by our tests."], "caution": "Some of these results are doubtful; see the notes after them.", "values": {"gap_slope_with_pressure_meV_per_GPa": -49.2, "gap_slope_with_log_volume_eV": 0.73, "least_direct_gap_slope_with_log_volume_eV": 0.73, "hydrostatic_bulk_modulus_GPa": 14.9}, "structure": {"cell": {"a": 8.599, "b": 8.983, "c": 9.752, "alpha": 110.34, "beta": 115.43, "gamma": 92.33}, "sites": [["Bi", "2i", 0.1267, 0.3091, 0.0251], ["C", "2i", 0.1542, 0.9264, 0.9367], ["C", "2i", 0.1452, 0.548, 0.4615], ["C", "2i", 0.1688, 0.7132, 0.5278], ["C", "2i", 0.2663, 0.7147, 0.2567], ["C", "2i", 0.2675, 0.3002, 0.4667], ["C", "2i", 0.282, 0.4698, 0.5304], ["C", "2i", 0.3393, 0.0107, 0.0744], ["C", "2i", 0.3316, 0.8143, 0.6669], ["C", "2i", 0.3676, 0.9857, 0.7357], ["C", "2i", 0.4111, 0.2372, 0.5356], ["C", "2i", 0.4314, 0.6558, 0.3311], ["C", "2i", 0.4675, 0.9265, 0.136], ["C", "2i", 0.4449, 0.5671, 0.6682], ["C", "2i", 0.4692, 0.7407, 0.7374], ["O", "2i", 0.0582, 0.0134, 0.8751], ["O", "2i", 0.1063, 0.7767, 0.8939], ["O", "2i", 0.1308, 0.6012, 0.1369], ["O", "2i", 0.2648, 0.8596, 0.31], ["N", "2i", 0.3724, 0.1718, 0.1356], ["N", "2i", 0.4168, 0.4961, 0.2665], ["H", "2i", 0.0225, 0.4729, 0.3529], ["H", "2i", 0.0647, 0.7701, 0.4713], ["H", "2i", 0.1451, 0.2194, 0.3615], ["H", "2i", 0.2656, 0.0481, 0.687], ["H", "2i", 0.4045, 0.1075, 0.4865], ["H", "2i", 0.4351, 0.7945, 0.081], ["Cl", "2i", 0.2504, 0.3595, 0.8475]], "relaxed_in": "r²SCAN+rVV10", "starting_structure": "a measured one from the Crystallography Open Database"}, "ground_state": {"method": "r²SCAN+rVV10", "program": "dft", "energy_above_hull_meV_per_atom": 195, "band_gap_eV": 2.47, "band_gap_with_spin_orbit_eV": 2.4, "magnetic_order": "none"}, "notes_on_the_results": {"notes": ["With 2% less and more volume (steps of 0.02 in ln V), and the shape and atoms relaxed, the pressure changes by +0.32 and −0.27 GPa, which is a bulk modulus of 14.9 GPa. Each 1% of volume changes a by 0.45%, b by 0.29% and c by 0.47%, and the angles too.", "The r²SCAN+rVV10 gap changes by −15 meV when squeezed and by +14 meV when stretched, so dE/d ln V is 0.73 eV and dE/dP is −49.2 meV per GPa.", "The gap stays direct, so the least direct gap has nearly the same slope.", "A slope of under 1 eV in the volume is within the method's error, so even its sign is unsure.", "The remaining notes are on the crystal's structure and ground state.", "Its volume ends 7% smaller than in the measured structure from which it began. The calculation leaves out thermal and zero-point expansion."]}, "run_times": {"this_property": ["r²SCAN+rVV10 relaxation in a fixed cell, 11 runs (56 atoms, 72 k-points): from 35 s (1 step) to 2.6 min (8 steps) on 16 vCPUs (AMD EPYC), summing to 17 min.", "r²SCAN+rVV10 single point with band energies, 3 runs (56 atoms, 3×3×3 k-mesh, bands at 65 k-points): 27 to 32 s each on 16 vCPUs (AMD EPYC), summing to 87 s.", "Together these used 4.9 vCPU-hours."]}}